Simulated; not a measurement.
{"formula": "NaCuZrSe2S", "space_group": "Cmcm", "property": "spin–orbit splittings at the band edges", "method": {"name": "r²SCAN with spin–orbit coupling", "program": "dft", "known_error": "In our tests on 11 semiconductors with no atom heavier than tellurium, r²SCAN's split-off energies were typically 5% under the measured ones (in Carrier and Wei, arXiv:cond-mat/0403409), while its gaps are usually too narrow, and its spin splittings have had only one test against measurement (Sakano et al., arXiv:1205.3005)."}, "notes": ["The bands, and so the gap, were made self-consistent with spin–orbit coupling, with no atom moved.", "The crystal has an inversion, which with time reversal keeps every level twofold, so no band's spins are split.", "Coordinates of k are in the reciprocal axes of the conventional cell.", "The remaining notes are on the crystal's structure and ground state.", "r²SCAN puts Cu's and Ag's filled d levels too high, so such a compound's gap is typically 0.6 to 1.1 eV too narrow, and can close."], "structure": {"cell": {"a": 3.807, "b": 13.422, "c": 9.898}, "sites": [["Na", "4c", 0, 0.2611, 0.25], ["Cu", "4c", 0, 0.5288, 0.25], ["Zr", "4a", 0, 0, 0], ["Se", "8f", 0, 0.3634, 0.5566], ["S", "4c", 0, 0.9303, 0.25]], "relaxed_in": "r²SCAN", "starting_structure": "a calculated one from the Open Quantum Materials Database"}, "values": {"r²SCAN_gap_without_the_coupling_eV": 0.53, "r²SCAN_gap_with_the_coupling_eV": 0.52, "valence_top_at": "Γ", "conduction_bottom_at": "zone-boundary point k = (0, 1, 0)", "valence_spin_splitting_meV": 0, "valence_spin_splitting_coefficient_α_eV_Å": 0, "conduction_spin_splitting_meV": 0, "conduction_spin_splitting_coefficient_α_eV_Å": 0}, "ground_state": {"method": "r²SCAN", "program": "dft", "energy_above_hull_meV_per_atom": 6, "magnetic_order": "none"}, "notes_on_the_results": {"notes": ["Without the coupling, neither edge is a threefold level that lies clear of the other bands, so no split-off energy is given."]}, "run_times": {"this_property": ["r²SCAN+SOC single point with band energies (12 atoms, 81 k-points, with a search for the band edges over many further k-points): 35 s on 16 vCPUs (Intel Xeon)."]}}